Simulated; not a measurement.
{"material": "amorphous SiO₂/largely crystalline HfO₂ with an oxide layer of 75% Na and 25% Dy", "family": "dipole layers between amorphous silica and largely crystalline hafnia", "design": {"dopant": "Na", "codopant": "Dy", "share": 25}, "added_cations_1e14_per_cm2": {"Dy": 1.81, "Na": 5.44}, "method": "Learned potentials made this structure. NEP89 quenched the two films, and PET-MAD relaxed them, and then, with every mass set to 25 u, melted the middle of the stack at 5000 K, held it at 3200 K for 4.5 ps, cooled it to 1400 K in 9 ps and then to 100 K, and relaxed it. r²SCAN in our DFT code at 500 eV (PAW, Γ point, dipole correction) then relaxed it for up to 12 steps, towards 0.12 eV/Å. Atoms tagged 0 stayed where the potentials put them, and those tagged 2 moved as one body. The undoped stacks' and crystalline oxides' values were calculated beforehand in our DFT code, with the same PAW files. A threshold shift is the vacuum step of a blank, which is the same stack with a layer of HfO₂, less this stack's. The learned potential is poor for open 4f shells, so it melted Y in place of Dy, and only the DFT relaxation tells the two apart. There Dy is trivalent, with its 4f electrons held in the core, so their levels are left out of the gap.", "check_against_measurements": "This method missed its check: for six elements, differences between mean shifts were 0.32 V off, where 0.25 was allowed and predicting no change gives 0.44. That supports a large change's direction, and not its size. The other quantities are unchecked. Measured with Dy alone, in other stacks: about −0.25 V from a 1 nm cap, of which an unknown share reached the interface (Van Elshocht et al., Journal of Vacuum Science and Technology B 27, 209, 2009). No measured shift was compared for Na.", "limits": "There is no silicon channel, gate metal or fixed charge, and the layer was put at the interface by hand. The potentials have no explicit long-range electrostatics. PET-MAD's energies favour large dipoles more than r²SCAN's do, so it probably exaggerates differences between layers. The slab's free faces can set its gap. The melt's height is fixed by an assumed volume for each oxide, which the added thickness mostly repeats.", "note": "This is one small glass. Its step scatters from glass to glass by 0.6 to 1.2 V, depending on the layer, so only the mean of many is a prediction. A state's shares are as our DFT code divides it among the atoms, and another division would give other shares.", "caution": "Some of these results are doubtful; see the notes after them.", "zero_of_the_shifts": "The blank only adds HfO₂ to HfO₂, which should shift nothing, yet its vacuum step lies 0.26 ± 0.05 V from that of the stack with no layer, for an unknown cause. So the zero of these shifts is unsure by about that much, and those from the blank were mostly more negative than the measured ones.", "threshold_shift_of_all_cells_V": {"mean": -1.34, "standard_error": 0.082, "cells": 127, "mean_from_the_stack_with_no_layer": -1.087}, "r2SCAN": {"vacuum_step_hafnia_less_silica_eV": 1.233, "slab_gap_eV": 2.918, "highest_filled_state_shares": {"O": 0.95, "Si": 0.0, "Hf": 0.05, "Dy": 0.0, "Na": 0.0}, "lowest_empty_state_shares": {"O": 0.7, "Si": 0.25, "Hf": 0.01, "Dy": 0.0, "Na": 0.04}, "threshold_shift_V": -2.85, "largest_force_left_eV_per_angstrom": 0.093, "dopants": {"Dy": {"effective_coordination_number": 4.63, "oxygen_bond_angstrom": 2.207, "share_of_its_oxygens_on_Si": 0.64, "share_of_its_oxygens_on_Hf": 0.55}, "Na": {"effective_coordination_number": 4.4, "oxygen_bond_angstrom": 2.423, "share_of_its_oxygens_on_Si": 0.62, "share_of_its_oxygens_on_Hf": 0.5}}, "Si_O_Si_bridges": 43, "oxygens_on_one_Si": 10, "O_O_bonds": 0}, "structure_from_the_learned_potentials": {"cell_angstrom": [10.5, 10.5, 29.0], "elements": "O O O O Si O Si O O O O O Si O O Si Si Si O Si Si O O O Si O Si O O Si O O O Si O O O O O Si Si O O Si O O O O O Si Si O O O O O O Si Si O Si O O O Si Si O O Si O O Si O O Hf Hf O O O O O O O O O Hf Hf O Hf O Hf Hf Hf Hf O O Hf O Hf O O O O O O O O Hf Hf O Hf Hf Hf O O O Hf O O O O O O Hf O Hf O O O O O O Hf Hf O O O Hf O O O O Hf Hf Dy Na Na Na O Dy Na O O O O Na Na O", "tags": "10110000110111101011100100001110110111110001000101110100000011100101001011211212112221121211122221221211121222221122222121121111121221211112221211111111111111", "positions_angstrom": [[4.057, 8.96, 9.339], [8.443, 6.073, 8.039], [6.029, 2.679, 11.441], [5.047, 9.201, 11.767], [9.724, 2.888, 8.521], [2.887, 0.908, 8.225], [4.263, 3.494, 7.193], [10.034, 6.24, 6.029], [0.51, 9.26, 10.465], [0.935, 9.418, 13.15], [4.219, 4.968, 6.526], [8.901, 6.251, 10.709], [3.411, 1.834, 9.471], [5.231, 6.922, 10.431], [1.79, 6.34, 13.406], [7.697, 0.242, 6.05], [2.186, 3.402, 11.782], [8.454, 5.959, 6.406], [0.088, 0.969, 11.952], [2.824, 6.3, 12.243], [5.437, 7.608, 11.895], [3.634, 6.554, 8.388], [2.22, 6.694, 6.223], [0.52, 3.514, 11.685], [1.938, 1.7, 7.139], [7.77, 4.581, 5.816], [6.352, 8.117, 6.31], [4.83, 7.526, 6.166], [7.553, 4.194, 9.899], [5.006, 9.866, 10.281], [8.6, 2.883, 12.068], [3.028, 2.708, 6.437], [8.884, 8.79, 9.157], [8.699, 5.281, 9.431], [8.655, 2.882, 7.333], [9.428, 1.955, 9.822], [3.609, 0.058, 13.897], [4.375, 6.846, 12.898], [2.393, 2.288, 10.601], [9.927, 2.329, 11.362], [7.491, 9.409, 8.693], [9.236, 10.458, 5.607], [0.541, 7.594, 8.124], [10.451, 9.774, 11.956], [6.641, 9.567, 5.578], [3.904, 3.24, 8.785], [10.012, 4.357, 9.155], [6.58, 9.985, 9.881], [6.643, 8.289, 7.893], [3.828, 7.384, 9.725], [7.246, 3.629, 11.483], [5.823, 0.535, 15.114], [7.672, 0.173, 7.684], [7.026, 7.534, 12.153], [0.144, 10.117, 7.892], [0.609, 8.67, 5.723], [5.844, 3.1, 7.022], [0.024, 8.908, 8.972], [0.727, 7.261, 6.524], [7.322, 1.73, 5.498], [8.1, 6.3, 12.129], [2.915, 4.82, 11.519], [2.711, 7.258, 10.889], [1.306, 0.767, 5.967], [0.179, 10.134, 6.261], [4.257, 0.178, 15.362], [0.671, 2.4, 7.94], [7.198, 4.99, 12.373], [3.73, 6.478, 6.79], [7.495, 7.1, 5.764], [4.522, 0.896, 10.193], [7.357, 3.101, 6.405], [6.85, 2.734, 17.906], [2.938, 10.413, 18.912], [7.462, 7.17, 23.074], [0.609, 3.672, 19.317], [3.952, 9.178, 16.054], [8.61, 1.921, 23.502], [4.903, 2.085, 19.892], [8.936, 3.672, 21.689], [10.226, 1.865, 19.887], [0.067, 8.974, 19.629], [3.36, 5.417, 23.499], [0.963, 3.668, 21.496], [0.924, 8.92, 23.454], [1.041, 0.378, 19.37], [9.904, 1.81, 16.639], [8.612, 8.919, 23.502], [6.012, 3.772, 19.325], [6.211, 3.673, 21.489], [4.222, 9.058, 18.212], [3.861, 1.742, 18.227], [0.964, 7.005, 19.268], [7.463, 3.67, 23.075], [3.366, 8.924, 23.498], [6.17, 8.922, 23.443], [4.802, 8.923, 21.968], [0.663, 2.118, 15.214], [10.054, 8.921, 21.98], [3.365, 1.921, 23.498], [9.468, 8.8, 15.583], [3.682, 3.67, 21.681], [8.426, 0.249, 17.465], [2.765, 7.583, 18.526], [1.948, 5.154, 18.793], [3.686, 7.171, 21.689], [10.104, 3.515, 17.621], [4.802, 1.922, 21.968], [7.466, 0.169, 23.075], [0.921, 1.922, 23.456], [10.053, 1.922, 21.981], [2.215, 3.669, 23.079], [6.91, 1.195, 16.721], [8.294, 2.071, 15.575], [8.935, 7.174, 21.683], [6.165, 5.421, 23.446], [2.215, 7.17, 23.079], [6.212, 7.169, 21.487], [0.964, 7.173, 21.495], [7.316, 5.298, 19.138], [3.685, 0.173, 21.682], [5.162, 8.679, 19.864], [0.039, 7.227, 17.561], [2.22, 0.17, 23.08], [5.288, 0.264, 17.762], [6.489, 7.093, 19.365], [3.484, 1.392, 16.159], [7.936, 8.066, 18.486], [3.53, 5.714, 16.045], [0.918, 5.425, 23.447], [4.382, 3.746, 17.913], [8.608, 5.423, 23.498], [4.799, 5.42, 21.97], [3.701, 5.691, 18.014], [6.169, 1.923, 23.442], [4.861, 5.533, 19.8], [10.197, 5.46, 19.872], [8.39, 8.436, 14.038], [0.4, 0.112, 17.496], [8.938, 0.17, 21.689], [0.964, 0.17, 21.499], [6.213, 0.17, 21.489], [9.462, 8.983, 17.637], [10.049, 5.424, 21.974], [1.678, 0.917, 13.831], [1.088, 7.87, 14.943], [2.892, 3.558, 15.428], [8.968, 5.495, 17.743], [8.925, 9.455, 12.344], [4.77, 7.297, 15.318], [5.381, 1.196, 12.927], [1.996, 2.247, 18.802], [6.658, 8.023, 14.727], [2.592, 2.816, 13.19], [9.071, 6.629, 13.369], [0.092, 4.796, 13.704], [6.602, 1.927, 9.359], [5.253, 7.192, 17.616]]}, "structure_after_r2SCAN": {"cell_angstrom": [10.5, 10.5, 29.0], "elements": "O O O O Si O Si O O O O O Si O O Si Si Si O Si Si O O O Si O Si O O Si O O O Si O O O O O Si Si O O Si O O O O O Si Si O O O O O O Si Si O Si O O O Si Si O O Si O O Si O O Hf Hf O O O O O O O O O Hf Hf O Hf O Hf Hf Hf Hf O O Hf O Hf O O O O O O O O Hf Hf O Hf Hf Hf O O O Hf O O O O O O Hf O Hf O O O O O O Hf Hf O O O Hf O O O O Hf Hf Dy Na Na Na O Dy Na O O O O Na Na O", "tags": "10110000110111101011100100001110110111110001000101110100000011100101001011211212112221121211122221221211121222221122222121121111121221211112221211111111111111", "positions_angstrom": [[4.025, 8.951, 9.367], [8.443, 6.073, 8.039], [5.95, 2.791, 11.385], [5.028, 9.164, 11.774], [9.724, 2.888, 8.521], [2.887, 0.908, 8.225], [4.263, 3.494, 7.193], [10.034, 6.24, 6.029], [0.536, 9.275, 10.45], [0.879, 9.443, 13.195], [4.219, 4.968, 6.526], [8.934, 6.261, 10.715], [3.399, 1.836, 9.478], [5.204, 6.898, 10.436], [1.707, 6.233, 13.363], [7.697, 0.242, 6.05], [2.13, 3.372, 11.777], [8.454, 5.959, 6.406], [0.098, 0.983, 11.958], [2.788, 6.242, 12.241], [5.421, 7.576, 11.907], [3.634, 6.554, 8.388], [2.22, 6.694, 6.223], [0.472, 3.515, 11.686], [1.938, 1.7, 7.139], [7.77, 4.581, 5.816], [6.352, 8.117, 6.31], [4.83, 7.526, 6.166], [7.557, 4.216, 9.892], [4.982, 9.856, 10.313], [8.535, 2.816, 12.023], [3.028, 2.708, 6.437], [8.885, 8.792, 9.146], [8.711, 5.292, 9.443], [8.655, 2.882, 7.333], [9.43, 1.943, 9.805], [3.518, 0.105, 13.809], [4.332, 6.812, 12.884], [2.338, 2.3, 10.553], [9.9, 2.313, 11.361], [7.491, 9.409, 8.693], [9.236, 10.458, 5.607], [0.541, 7.594, 8.124], [10.468, 9.796, 11.947], [6.641, 9.567, 5.578], [3.904, 3.24, 8.785], [10.012, 4.357, 9.155], [6.546, 9.989, 9.857], [6.643, 8.289, 7.893], [3.806, 7.368, 9.744], [7.227, 3.655, 11.473], [5.651, 0.902, 15.004], [7.672, 0.173, 7.684], [7.02, 7.511, 12.082], [0.144, 10.117, 7.892], [0.609, 8.67, 5.723], [5.844, 3.1, 7.022], [0.024, 8.908, 8.972], [0.727, 7.261, 6.524], [7.322, 1.73, 5.498], [8.134, 6.32, 12.142], [2.922, 4.76, 11.526], [2.667, 7.196, 10.877], [1.306, 0.767, 5.967], [0.179, 10.134, 6.261], [4.153, 0.354, 15.271], [0.671, 2.4, 7.94], [7.264, 4.99, 12.394], [3.73, 6.478, 6.79], [7.495, 7.1, 5.764], [4.492, 0.892, 10.22], [7.357, 3.101, 6.405], [6.824, 2.93, 17.886], [2.822, 10.662, 18.824], [7.371, 7.422, 22.964], [0.49, 3.934, 19.217], [3.905, 9.367, 15.993], [8.519, 2.172, 23.392], [4.742, 2.339, 19.766], [8.845, 3.923, 21.579], [10.11, 2.122, 19.759], [-0.029, 9.226, 19.49], [3.269, 5.668, 23.39], [0.871, 3.919, 21.386], [0.832, 9.171, 23.345], [0.923, 0.64, 19.26], [9.766, 2.119, 16.555], [8.52, 9.17, 23.392], [5.924, 4.0, 19.234], [6.12, 3.924, 21.38], [4.103, 9.302, 18.14], [3.723, 1.996, 18.111], [0.883, 7.25, 19.176], [7.372, 3.922, 22.966], [3.275, 9.175, 23.389], [6.079, 9.173, 23.334], [4.711, 9.174, 21.859], [0.474, 2.479, 15.079], [9.963, 9.172, 21.87], [3.274, 2.172, 23.388], [9.381, 8.967, 15.483], [3.59, 3.922, 21.571], [8.286, 0.428, 17.274], [2.694, 7.814, 18.449], [1.858, 5.393, 18.709], [3.595, 7.422, 21.579], [10.0, 3.832, 17.501], [4.71, 2.174, 21.859], [7.374, 0.42, 22.966], [0.83, 2.173, 23.347], [9.962, 2.173, 21.871], [2.124, 3.92, 22.969], [6.796, 1.458, 16.624], [8.161, 2.388, 15.489], [8.844, 7.425, 21.574], [6.074, 5.673, 23.336], [2.124, 7.422, 22.97], [6.121, 7.42, 21.378], [0.873, 7.425, 21.385], [7.215, 5.529, 19.045], [3.594, 0.425, 21.572], [5.107, 8.944, 19.737], [0.002, 7.476, 17.434], [2.129, 0.421, 22.971], [5.126, 0.546, 17.596], [6.403, 7.321, 19.269], [3.182, 1.49, 15.984], [7.869, 8.251, 18.356], [3.374, 5.964, 15.961], [0.827, 5.676, 23.338], [4.311, 3.963, 17.741], [8.517, 5.675, 23.389], [4.708, 5.671, 21.861], [3.601, 5.913, 17.925], [6.078, 2.175, 23.333], [4.762, 5.761, 19.681], [10.099, 5.725, 19.753], [8.346, 8.557, 13.942], [0.276, 0.394, 17.364], [8.847, 0.422, 21.58], [0.873, 0.421, 21.39], [6.122, 0.421, 21.38], [9.384, 9.213, 17.538], [9.958, 5.675, 21.865], [1.578, 0.946, 14.039], [0.96, 7.702, 14.992], [2.75, 3.794, 15.345], [8.867, 5.805, 17.667], [8.914, 9.486, 12.211], [4.706, 7.505, 15.289], [4.892, 1.691, 12.918], [1.858, 2.501, 18.647], [6.572, 8.21, 14.552], [2.575, 2.722, 13.147], [9.054, 6.7, 13.398], [-0.04, 4.569, 13.88], [6.614, 1.887, 9.42], [5.174, 7.404, 17.51]]}, "notes_on_the_results": {"known_limit": "Where our DFT code holds a lanthanide's 4f shell in the core, it uses pslibrary's PAW files with an added f projector. That projector was set by agreement with VASP, so a repeat in VASP isn't wholly independent. "}, "run_times": ["melt and quench of 2 cells with the learned potential PET-MAD, 64 runs (158 atoms): 2,603 to 5,170 s each on 4 vCPUs (AMD EPYC, Intel Xeon).", "r²SCAN relaxation in our DFT code, 127 runs (158 atoms): 119 to 779 s each on 16 vCPUs (AMD EPYC, Intel Xeon).", "HSE06 single point in our DFT code, 4 runs (158 atoms): 431 to 1,361 s each on 16 vCPUs (AMD EPYC, Intel Xeon)."]}